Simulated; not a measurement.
{"formula": "ZrOSe", "space_group": "P4/nmm", "property": "band gap", "method": {"name": "HSE06, without phonons or spin–orbit coupling, but for the values that name the coupling", "program": "dft", "known_error": "In our tests on 150 semiconductors to which it gave 1 to 4 eV, HSE06 missed the measured gap by 0.3 eV on average, and was up to about 1 eV too narrow in ionic ones."}, "notes": ["The change that spin–orbit coupling makes to the gap is from HSE06 made self-consistent with it.", "In our tests on 16 gaps under 4 eV, HSE06 with the coupling was 0.2 eV narrower than measured on average, and it can be 1 eV narrower in an ionic crystal."], "caution": "The crystal's structure or ground state is in some doubt; see the notes after the results.", "structure": {"origin_choice": 2, "cell": {"a": 3.673, "c": 6.682}, "sites": [["Zr", "2c", 0.25, 0.25, 0.1837], ["O", "2a", 0.75, 0.25, 0], ["Se", "2c", 0.25, 0.25, 0.6311]], "relaxed_in": "r²SCAN", "starting_structure": "a calculated one from the Alexandria database"}, "values": {"band_gap_eV": 1.36, "gap_type": "direct", "valence_top_at": "Γ", "conduction_bottom_at": "Γ", "least_direct_gap_eV": 1.36, "band_gap_with_spin_orbit_eV": 1.2, "least_direct_gap_with_spin_orbit_eV": 1.2}, "ground_state": {"method": "r²SCAN", "program": "dft", "energy_above_hull_meV_per_atom": 58, "band_gap_eV": 1.01, "magnetic_order": "none"}, "notes_on_the_results": {"notes": ["The remaining notes are on the crystal's structure and ground state.", "Another structure of this formula, one from the Materials Project in space group P2_13, lies 25 meV per atom below the crystal."]}, "run_times": {"this_property": ["HSE06 single point with band energies (6 atoms, 216 k-points, bands at 1 k-point): 13 s on 16 vCPUs (AMD EPYC).", "r²SCAN+SOC single point with band energies (6 atoms, 64 k-points, with a search for the band edges over many further k-points): 6 s on 16 vCPUs (AMD EPYC).", "HSE06+SOC single point (6 atoms, 216 k-points): 63 s on 16 vCPUs (AMD EPYC).", "Together these used 22 vCPU-minutes."]}}